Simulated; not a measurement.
{"material": "amorphous In₁₂Te₈₈", "family": "selector and phase-change alloys", "design": {"base": "Te", "second": "In", "second_percent": 12, "third": null, "third_percent": 0, "fourth": null, "fourth_percent": 0}, "nominal_atomic_percent": {"In": 12.0, "Te": 88.0}, "method": "One cell of this glass. A learned potential (a NEP) made a melt of about 100 atoms at 1400 K. The DFT code then cooled it on r²SCAN+rVV10's own forces, from 1200 to 300 K at 14 K/ps under 0.3 GPa, at Γ, with large-core PAW datasets, a cutoff of 300 eV, a smearing of 0.15 eV, steps of 12 fs and a loose convergence of the electrons. It then relaxed the atoms and the volume at 0 K, with its usual datasets. One cell's values scatter about the glass's. The load was chosen to bring six trial glasses near their measured densities when a learned potential cooled them. So fast a quench leaves more disorder than a real glass has, and the composition may really crystallise or unmix. The DFT code calculated the cells in r²SCAN+rVV10 at Γ, without spin. A cell counts as relaxed if no force is over 0.15 eV/Å. A learned potential proposes how the ions follow a strain or a field, and directions in which it slides are pinned. That can leave one cell's modulus a fifth too high. The moduli are Voigt's averages, an upper bound. Neighbours are counted within 0.4 Å of the sum of their covalent radii but not across four-membered rings, and their means are over the atoms. The mean bond length averages each kind of bond's median. The formation energy is from the elements' crystals, in the same build and at the same cutoff but on their own k-meshes, with no correction. The electrons' responses are plain r²SCAN's. ε∞ and the Born charges are by perturbation theory, on a shifted 2×2×2 mesh. The spectrum is the DFT code's, of independent electrons on a 2×2×2 mesh, with the empty bands raised by HSE06's shift. Tauc's line is fitted where α is 100,000 to 400,000 per cm. The index is at 1550 nm, from that spectrum alone. The index leaves out the defects' absorption, below the Tauc gap or under 0.25 eV in r²SCAN. From that cut up to the foot of the range of Tauc's fit, or to 0.2 eV above the cut if that is higher, ε₂ is capped by a curve of Tauc's form, (1 − cut/E)², which is scaled to meet the spectrum there, so that ε₂ falls to zero with no step. That shape is a choice. The cut, and the share of ε₂ that the cap keeps, are the whole glass's. A nearly gapless cell's index can be a fifth from the others'. In plain r²SCAN this cell's gap is 0.75 eV at Γ, but 0.68 eV on the spectrum's mesh, so a gap at Γ overstates its band gap.", "check_against_measurements": "None of these values has been checked against measurements.", "atoms_in_the_cell": {"In": 12, "Te": 88}, "density_g_per_cm3": 5.617, "youngs_modulus_gpa": null, "mean_coordination": 2.62, "mean_bond_length_angstrom": 2.84, "formation_energy_ev_per_atom": -0.016, "static_dielectric_constant": 29.842, "refractive_index": 4.087, "tauc_gap_ev": 0.828, "bulk_modulus_gpa": null, "shear_modulus_gpa": null, "electronic_dielectric_constant": 14.913, "hse06_gap_between_levels_at_gamma_ev": 1.061, "failures": [], "structure_relaxed_by_dft": {"cubic_cell_side_angstrom": 15.504, "positions_angstrom": {"In": [[6.715, 12.746, 3.388], [1.137, 5.183, 11.558], [14.449, 1.999, 4.989], [4.672, 14.548, 5.671], [12.534, 2.598, 1.681], [14.096, 0.313, 14.777], [14.008, 10.564, 0.366], [9.328, 6.159, 7.488], [11.892, 12.083, 3.999], [12.725, 4.841, 8.795], [0.072, 4.463, 0.108], [6.44, 6.621, 10.924]], "Te": [[3.286, 0.56, 7.486], [7.87, 2.456, 0.595], [8.96, 7.617, 10.001], [5.971, 15.265, 10.041], [2.971, 12.833, 10.078], [2.863, 11.061, 14.056], [6.49, 4.149, 5.798], [9.532, 13.643, 3.373], [2.808, 15.156, 11.521], [4.706, 4.481, 13.463], [15.197, 13.81, 13.21], [0.369, 5.558, 2.709], [13.882, 8.53, 13.899], [3.382, 9.012, 9.552], [11.452, 9.33, 4.014], [6.74, 12.782, 6.475], [3.552, 5.159, 0.854], [6.871, 12.993, 0.371], [2.851, 8.899, 2.683], [9.766, 13.257, 9.968], [11.743, 1.041, 7.991], [0.932, 12.2, 0.209], [14.156, 2.496, 7.896], [9.686, 3.426, 2.572], [2.095, 7.574, 12.623], [0.372, 11.128, 3.696], [0.006, 10.697, 6.382], [0.524, 15.232, 4.519], [4.931, 3.393, 2.463], [6.591, 0.351, 3.926], [10.918, 1.606, 12.938], [2.504, 5.26, 5.376], [9.27, 9.119, 13.764], [8.412, 15.018, 6.043], [13.63, 4.515, 3.863], [12.091, 0.721, 4.048], [7.022, 9.913, 3.009], [5.716, 10.472, 0.255], [1.196, 14.314, 7.009], [11.951, 6.678, 6.921], [0.884, 7.368, 15.102], [14.279, 9.016, 2.748], [9.805, 13.151, 12.789], [12.792, 12.84, 6.567], [5.119, 9.077, 11.915], [10.669, 3.48, 10.188], [1.471, 11.027, 11.552], [0.786, 1.023, 10.254], [10.375, 2.205, 5.844], [12.845, 12.91, 1.47], [13.929, 6.234, 10.983], [7.564, 6.896, 5.447], [15.184, 7.85, 9.062], [8.237, 3.6, 7.941], [1.332, 4.762, 8.827], [8.864, 9.734, 5.317], [5.309, 7.516, 8.146], [3.358, 15.467, 15.104], [13.998, 10.303, 9.63], [7.372, 9.746, 8.439], [4.269, 9.639, 4.919], [6.381, 14.176, 12.56], [3.701, 12.964, 3.45], [11.889, 6.902, 1.06], [11.321, 0.445, 15.446], [4.938, 7.465, 1.483], [8.69, 0.232, 9.671], [6.905, 10.964, 10.893], [6.898, 6.12, 13.999], [2.075, 8.76, 6.626], [10.415, 9.423, 0.784], [15.307, 1.613, 1.397], [2.885, 2.804, 4.243], [9.741, 6.15, 2.776], [5.603, 3.967, 10.781], [11.786, 10.661, 7.948], [5.591, 1.029, 13.898], [1.289, 3.127, 13.43], [11.55, 9.376, 12.185], [4.016, 4.679, 7.739], [9.733, 12.511, 0.666], [10.354, 5.748, 11.801], [14.178, 14.769, 10.741], [8.831, 3.944, 13.916], [3.861, 0.053, 2.309], [13.657, 2.49, 12.869], [12.322, 12.057, 12.796], [12.802, 4.519, 14.807]]}}, "notes_on_the_results": {"why_null": "Values of youngs_modulus_gpa, bulk_modulus_gpa and shear_modulus_gpa that aren't known to be sound are left out."}, "run_times": ["melt and quench on a learned NEP in LAMMPS, and an anneal on PET-MAD-S 1.6, of which only 4 hot melts are used here, 6 runs (100 atoms): 695 to 1,395 s each on 4 vCPUs (AMD EPYC, Intel Xeon).", "r²SCAN+rVV10 dynamics in the DFT code, for one of a quench's four stages, 16 runs (100 atoms): 155 to 259 s each on one H100.", "r²SCAN+rVV10 relaxation, 4 runs (100 atoms): 211 to 1,455 s each on 8 vCPUs (AMD EPYC, Intel Xeon).", "r²SCAN optical spectrum and HSE06 levels in the DFT code, 4 runs (100 atoms): 132 to 461 s each on 16 vCPUs (AMD EPYC, Intel Xeon).", "r²SCAN+rVV10 elastic constants in the DFT code, with the ions' moves proposed by the learned potential PET-MAD-S 1.6, 4 runs (100 atoms): 158 to 306 s each on 16 vCPUs (AMD EPYC).", "r²SCAN response to a field in the DFT code, 2 runs (100 atoms): 29 to 40 s each on one H100.", "r²SCAN+rVV10 force constants in the DFT code, along moves proposed by the learned potential PET-MAD-S 1.6, 2 runs (100 atoms): 119 to 272 s each on 16 vCPUs (AMD EPYC, Intel Xeon)."]}